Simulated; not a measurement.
{"formula": "La2Pd4AgP3", "space_group": "P-4m2", "property": "orbital make-up of the electronic states", "method": {"name": "r²SCAN, with Löwdin's projections of the states", "program": "our DFT code", "known_error": "In our tests on 61 crystals, our DFT code and VASP agreed within 0.05 eV on a centre and 1 point on a share nine times in ten, but another choice of orbitals often changes a share by 10 to 60% of itself, and typically moves a centre by 0.1 eV, or by 0.3 for an early metal's d and 0.7 for a metal's p."}, "notes": ["Our DFT code projects the states on free atoms' orbitals, made orthogonal by Löwdin's method, and our own script averages over energy, so counts and shares are approximate.", "A shell's centre is the mean energy of the middle 80% of its filled states, over all its element's atoms, and its marks are the means around their 10% and 90% points. Its count includes its share of the bonds, so a formally empty shell has one too.", "Energies are from the Fermi level, and states are counted down to −12 eV, or −17 for La 5d and P 3p. A shell may have gaps between its marks, so its centre is a mean and needn't be a level. Weight in a distant band can pull a mark far out, and the centre too.", "Densities of states are of both spins, and are converged to about 5%, except beside narrow peaks and in dips. Those at the Fermi level are averaged over about 0.1 eV, so beside a steep edge they take in its tail.", "The rest of the states lies in shells that aren't named, such as most elements' outer s, or in no orbital, as between the atoms. Most metals' empty p shells aren't projected on, so their neighbours' counts and shares take in part of that weight.", "The d shell of La is wide enough to take in part of the neighbours' states, so its weight in the filled states and at the Fermi level can be too high.", "The f shell of La is empty in the free atom, so its count is mixed in from other states, and its weight in the filled states and at the Fermi level depends much on the projection."], "structure": {"cell": {"a": 4.272, "c": 10.188}, "sites": [["La", "2g", 0, 0.5, 0.2425], ["Pd", "1a", 0, 0, 0], ["Pd", "1b", 0.5, 0.5, 0], ["Pd", "2g", 0, 0.5, 0.6428], ["Ag", "1c", 0.5, 0.5, 0.5], ["P", "1d", 0, 0, 0.5], ["P", "2g", 0, 0.5, 0.872]], "relaxed_in": "r²SCAN", "starting_structure": "a calculated one from the Alexandria database"}, "values": {"filled_shells": {"La 5d": {"electrons_per_atom": 2.1, "centre_eV": -2.83, "lower_mark_eV": null, "upper_mark_eV": -0.4}, "La 4f": {"electrons_per_atom": 0.2, "centre_eV": -2.16, "lower_mark_eV": -5.4, "upper_mark_eV": -0.2}, "Pd 4d": {"electrons_per_atom": 9.2, "centre_eV": -3.51, "lower_mark_eV": -5.5, "upper_mark_eV": -1.6}, "Ag 4d": {"electrons_per_atom": 9.8, "centre_eV": -5.12, "lower_mark_eV": -6.0, "upper_mark_eV": -2.8}, "P 3p": {"electrons_per_atom": 3.7, "centre_eV": -3.8, "lower_mark_eV": -5.9, "upper_mark_eV": -0.7}}, "states_at_the_fermi_level_per_eV_per_atom": 0.42, "mean_states_per_eV_per_atom_in_ranges_from_the_fermi_level": {"−1.5 to 0 eV": 0.57, "−0.3 to 0 eV": 0.55, "0 to 0.3 eV": 0.38, "0 to 1.5 eV": 0.35}, "shares_at_the_fermi_level_percent": {"P 3p": 31, "Pd 4d": 30, "La 5d": 21, "La 4f": 4, "Ag 4d": 1, "the rest": 11}, "states_at_the_fermi_level_per_eV_per_atom_of_its_element": {"La 5d": 0.45, "La 4f": 0.095, "Pd 4d": 0.32, "Ag 4d": 0.05, "P 3p": 0.44}}, "ground_state": {"method": "r²SCAN", "program": "our DFT code", "energy_above_hull_meV_per_atom": 141, "magnetic_order": "none"}, "notes_on_the_results": {"notes": ["Part of La 5d lies far down, among the s bands, which pull its lower mark down to −7.9 eV, so that isn't given as a value.", "Within 1.5 eV of the Fermi level the density of states, per eV and atom and averaged over about 0.1 eV, is highest (0.66) at −0.70 eV. Within 1.5 eV of the Fermi level it is lowest (0.27) at the upper end of that range."]}, "run_times": {"this_property": ["Our DFT code, r²SCAN single point with density of states (10 atoms, 256 k-points, 1,575-point k-mesh for the density of states): 41 s on 16 vCPUs (Intel Xeon)."]}}